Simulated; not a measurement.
{"subject": "Diffusion of Y along the Σ5 (210)[001] symmetric tilt boundary of Cu (fcc)", "series": ["Solutes and the host's own atoms diffusing along the Σ5 (210)[001] symmetric tilt boundary of Cu (fcc), in which the moving element changes", "Diffusion of Y along grain boundaries of Cu (fcc), in which the boundary changes", "Diffusion of Y along the Σ5 (210)[001] symmetric tilt boundary of metals, in which the host changes"], "method": "Plane-wave PAW r²SCAN, at a cutoff of 450 eV, with no spin–orbit coupling, zero-point energy, tunnelling or entropy. The periodic cell has 180 sites and one defect, 8.8 Å from its images. Its size is fixed, as are the atoms at its second boundary, 12.3 Å away. The perfect crystal's cell has 108 sites, and meshes that are about as dense. A learned potential proposed the defect's forms and the hops between them, some of several atoms at once, within about 4.5 Å of the boundary. An optimiser of ours then relaxed on r²SCAN's forces the forms that might be lowest, and the forms and saddles of the lowest routes, aiming at 0.03 eV/Å, on 4 k-points and with a Gaussian smearing of 0.25 eV. Those runs had no spin. It passed by those of the host's hops that the potential, corrected by the case's DFT results, put about 0.3 eV or more under their route's top. Hops in which atoms pass from site to site in a ring round the cell were left out. Each relaxed hop was traced from end to end, in steps that move no atom by more than about 1 Å, so a short one may have no points but its ends and its top. No frequencies were calculated. Each energy is a single point on 27 k-points, with a search for lower electronic states, extrapolated from a smearing of 0.15 eV. There the program solves a few k-points and interpolates to the rest, and the search's trials take a coarser mesh. The other methods are such single points on r²SCAN's deciding structures, on 27 k-points, scaled to their own volume of Cu: PBEsol (360 eV, lengths × 0.9964) and RPBE (360 eV, lengths × 1.0269). Lengths, charges and moments are r²SCAN's. A route is a chain of hops that carries Y on without end, at least partly along the named direction, and its migration barrier is its highest point over that defect's lowest form. A guest and its vacancy or extra atom travel together, within about half the cell's width, so routes on which they part are left out. Each activation energy counts from the lowest state in its own cell, so where the boundary binds the mover it can have a higher one than the crystal and still carry more. An activation energy adds the cost of forming that defect from the lowest state of Y in the same cell, with the host's atoms taken from or given to the perfect crystal.", "known_errors": "In random cases without a gap, a second search, twice as hard and on another potential, changed the easiest direction's value by 0.03 eV on average (2% of the mean value), and by over 0.1 eV in 4 of 32, and the other direction's by 0.02 eV on average (1% of the mean value), and by over 0.1 eV in 3 of 32. In tests, mostly of metals' grain boundaries, a new search in a cell of about twice the area changed the easiest direction's value by 0.15 eV on average (8% of the mean value), and by over 0.1 eV in 7 of 12, and the other direction's by 0.13 eV on average (6% of the mean value), and by over 0.1 eV in 3 of 11. One ordered boundary or interface at 0 K isn't a real one, which is more disordered and has many routes.", "lab_check": "This sort missed its lab check, of activation energies in metals. Differences between guests in one metal were off by 0.41 eV, or 148% of their measured size. Differences between metals' self-diffusion were off by 0.50 eV, or 54% of their measured size. Most guests' measurements are of the triple product, which includes segregation, and were compared with the route's top over the guest in the perfect crystal. The median of three of our higher-energy boundaries stood for a polycrystal. Each was taken in its easiest direction, though a real polycrystal needs the harder ones too.", "clean_boundary": {"method": "r²SCAN", "crystal": "fcc", "sigma": 5, "disorientation_deg": 36.87, "energy_J_m2": 0.999, "excess_volume_A": 0.35, "work_of_separation_J_m2": 2.86, "roomiest_hole_radius_A": 2.02, "roomiest_hole_radius_in_the_bulk_A": 1.79, "repeat_in_coincidence_cells": 1, "found_by": "A search of 1,082 trials on interatomic potentials, ranked by the learned PET-MAD, varied the grains' slide, the boundary's number of atoms and its repeat, at the crystal's composition. r²SCAN relaxed the lowest candidates, and this is the lowest of those that ended soundly, or the simplest that ties with it."}, "doubts": ["Some of these results are doubtful; see the notes after them."], "in_the_perfect_crystal": [{"defect": "Y on a site", "searched": {"PET-MAD": {"starts": 5, "forms": 1}, "r²SCAN": {"forms": 1}}, "forms": [{"form": "A", "Y": {"neighbours_A": {"Cu": [2.68, 2.68, 2.68, 2.68, 2.68, 2.68, 2.68, 2.68, 2.68, 2.68, 2.68, 2.68]}, "next_atom_beyond_those_A": 3.55, "Voronoi_volume_A3": 13.6, "from_the_nearest_Cu_site_A": 0.0, "Bader_charge_e": 1.51}, "over_the_lowest_form_eV": {"r²SCAN": 0.0}}], "lowest_form_over_the_lowest_state_of_Y_here_eV": {"r²SCAN": 0.0, "PBEsol": 0.0, "RPBE": 0.0}}, {"defect": "Y in place of Cu, with one Cu vacancy", "searched": {"PET-MAD": {"starts": 20, "forms": 6, "paths": 21}, "r²SCAN": {"forms": 2, "paths": 1, "further_tops_looked_at": 1}}, "forms": [{"form": "A", "Y": {"neighbours_A": {"Cu": [2.57, 2.57, 2.57, 2.57, 2.76, 2.76, 3.01, 3.01, 3.01, 3.01, 3.01, 3.01, 3.26]}, "next_atom_beyond_those_A": 3.63, "Voronoi_volume_A3": 16.2, "from_the_nearest_Cu_site_A": 0.83, "Bader_charge_e": 1.62}, "emptiest_Cu_site_before_it_was_emptied": {"neighbours_A": {"Cu": [2.53, 2.53, 2.53, 2.53, 2.53, 2.53, 2.53, 2.53, 2.53, 2.53, 2.53, 2.53]}, "next_atom_beyond_those_A": 3.58, "Voronoi_volume_A3": 11.4}, "nearest_atom_to_that_site_now_A": 1.7, "Y_to_that_A": 1.7, "over_the_lowest_form_eV": {"r²SCAN": 0.0}}, {"form": "B", "Y": {"neighbours_A": {"Cu": [2.67, 2.68, 2.68, 2.68, 2.68, 2.68, 2.68, 2.69, 2.69, 2.69, 2.7, 2.7]}, "next_atom_beyond_those_A": 3.53, "Voronoi_volume_A3": 13.7, "from_the_nearest_Cu_site_A": 0.03, "Bader_charge_e": 1.52}, "emptiest_Cu_site_before_it_was_emptied": {"neighbours_A": {"Cu": [2.53, 2.53, 2.53, 2.53, 2.53, 2.53, 2.53, 2.53, 2.53, 2.53, 2.53, 2.53]}, "next_atom_beyond_those_A": 3.58, "Voronoi_volume_A3": 11.4}, "nearest_atom_to_that_site_now_A": 2.37, "Y_to_that_A": 4.35, "over_the_lowest_form_eV": {"r²SCAN": 0.67}}], "lowest_form_over_the_lowest_state_of_Y_here_eV": {"r²SCAN": 0.43, "PBEsol": 0.55, "RPBE": 0.42}, "main_hops": [{"hop": 1, "between_forms": ["A", "B"], "atoms_that_move_A": [["Cu", 2.33], ["Y", 0.81]], "Y_at_the_top": {"neighbours_A": {"Cu": [2.62, 2.63, 2.63, 2.65, 2.7, 2.7, 2.78, 2.78, 2.79, 2.79, 2.86, 2.86]}, "next_atom_beyond_those_A": 3.29, "Voronoi_volume_A3": 14.4, "Bader_charge_e": 1.56}, "top_over_its_two_ends_eV": {"r²SCAN": [0.88, 0.21]}, "top_over_the_lowest_form_eV": {"r²SCAN": 0.88}}], "lowest_route_in_any_direction": {"hops_in_a_repeat": 7, "repeat_A": 2.53, "highest_hop": 1, "migration_barrier_eV": {"r²SCAN": 0.88, "PBEsol": 0.88, "RPBE": 0.72}}}, {"defect": "Y as an interstitial, or on a site beside an interstitial Cu atom", "not_calculated": "The learned potential put this defect's forms, and any routes that it found, over 1 eV above another's."}], "at_the_boundary": [{"defect": "Y on a site", "searched": {"PET-MAD": {"starts": 22, "forms": 6}, "r²SCAN": {"forms": 1}}, "forms": [{"form": "A", "Y": {"height_A": 1.17, "neighbours_A": {"Cu": [2.66, 2.67, 2.74, 2.74, 2.76, 2.81, 2.86, 2.88, 2.95, 2.96, 2.97, 3.05, 3.07, 3.1, 3.11]}, "next_atom_beyond_those_A": 3.48, "Voronoi_volume_A3": 15.7, "from_the_nearest_Cu_site_A": 0.56, "Bader_charge_e": 1.66}, "over_the_lowest_form_eV": {"r²SCAN": 0.0}}]}, {"defect": "Y in place of Cu, with one Cu vacancy", "searched": {"PET-MAD": {"starts": 219, "forms": 115, "paths": 796}, "r²SCAN": {"forms": 32, "paths": 26, "further_tops_looked_at": 14}}, "forms": [{"form": "A", "Y": {"height_A": 0.0, "neighbours_A": {"Cu": [2.78, 2.79, 2.8, 2.91, 2.91, 2.93, 2.93, 2.96, 2.96, 3.13, 3.13, 3.13, 3.13, 3.33, 3.33]}, "next_atom_beyond_those_A": 3.7, "Voronoi_volume_A3": 17.7, "from_the_nearest_Cu_site_A": 1.13, "Bader_charge_e": 1.71}, "emptiest_Cu_site_before_it_was_emptied": {"height_A": 1.13, "neighbours_A": {"Cu": [2.27, 2.4, 2.44, 2.44, 2.45, 2.45, 2.47, 2.62, 2.62, 2.7]}, "next_atom_beyond_those_A": 3.44, "Voronoi_volume_A3": 11.8}, "nearest_atom_to_that_site_now_A": 1.13, "Y_to_that_A": 1.13, "over_the_lowest_form_eV": {"r²SCAN": 0.0}}, {"form": "B", "Y": {"height_A": 0.01, "neighbours_A": {"Cu": [2.78, 2.78, 2.87, 2.93, 2.93, 2.94, 2.95, 3.04, 3.08, 3.16, 3.2, 3.2, 3.23, 3.23, 3.35, 3.35]}, "next_atom_beyond_those_A": 3.6, "Voronoi_volume_A3": 18.2, "from_the_nearest_Cu_site_A": 1.13, "Bader_charge_e": 1.73}, "emptiest_Cu_site_before_it_was_emptied": {"height_A": 1.13, "neighbours_A": {"Cu": [2.27, 2.4, 2.44, 2.44, 2.45, 2.45, 2.47, 2.62, 2.62, 2.7]}, "next_atom_beyond_those_A": 3.44, "Voronoi_volume_A3": 11.8}, "nearest_atom_to_that_site_now_A": 1.75, "Y_to_that_A": 4.64, "host_atoms_well_off_their_sites": 1, "over_the_lowest_form_eV": {"r²SCAN": 0.77}}, {"form": "C", "Y": {"height_A": 1.18, "neighbours_A": {"Cu": [2.69, 2.71, 2.73, 2.8, 2.82, 2.83, 2.85, 2.87, 2.93, 3.0, 3.05, 3.08, 3.14, 3.15, 3.19]}, "next_atom_beyond_those_A": 3.73, "Voronoi_volume_A3": 16.4, "from_the_nearest_Cu_site_A": 0.67, "Bader_charge_e": 1.67}, "emptiest_Cu_site_before_it_was_emptied": {"height_A": 1.13, "neighbours_A": {"Cu": [2.27, 2.4, 2.44, 2.44, 2.45, 2.45, 2.47, 2.62, 2.62, 2.7]}, "next_atom_beyond_those_A": 3.44, "Voronoi_volume_A3": 11.8}, "nearest_atom_to_that_site_now_A": 1.97, "Y_to_that_A": 1.97, "over_the_lowest_form_eV": {"r²SCAN": 0.91}}, {"form": "D", "Y": {"height_A": 1.2, "neighbours_A": {"Cu": [2.72, 2.78, 2.79, 2.79, 2.81, 2.83, 2.83, 2.9, 2.91, 2.92, 2.96, 2.99, 3.05, 3.05, 3.07, 3.26]}, "next_atom_beyond_those_A": 3.45, "Voronoi_volume_A3": 15.9, "from_the_nearest_Cu_site_A": 0.55, "Bader_charge_e": 1.68}, "emptiest_Cu_site_before_it_was_emptied": {"height_A": 1.13, "neighbours_A": {"Cu": [2.27, 2.4, 2.44, 2.44, 2.45, 2.45, 2.47, 2.62, 2.62, 2.7]}, "next_atom_beyond_those_A": 3.44, "Voronoi_volume_A3": 11.8}, "nearest_atom_to_that_site_now_A": 1.51, "Y_to_that_A": 4.49, "host_atoms_well_off_their_sites": 2, "over_the_lowest_form_eV": {"r²SCAN": 1.1}}, {"form": "E", "Y": {"height_A": 1.94, "neighbours_A": {"Cu": [2.63, 2.69, 2.7, 2.77, 2.79, 2.83, 2.85, 2.89, 2.95, 3.07, 3.24, 3.25]}, "next_atom_beyond_those_A": 3.33, "Voronoi_volume_A3": 16.8, "from_the_nearest_Cu_site_A": 1.05, "Bader_charge_e": 1.66}, "emptiest_Cu_site_before_it_was_emptied": {"height_A": 1.13, "neighbours_A": {"Cu": [2.27, 2.4, 2.44, 2.44, 2.45, 2.45, 2.47, 2.62, 2.62, 2.7]}, "next_atom_beyond_those_A": 3.44, "Voronoi_volume_A3": 11.8}, "nearest_atom_to_that_site_now_A": 1.65, "Y_to_that_A": 1.7, "host_atoms_well_off_their_sites": 2, "over_the_lowest_form_eV": {"r²SCAN": 1.46}}, {"form": "F", "Y": {"height_A": 1.62, "neighbours_A": {"Cu": [2.63, 2.76, 2.76, 2.86, 2.89, 2.92, 2.93, 3.07, 3.08, 3.11, 3.11, 3.12]}, "next_atom_beyond_those_A": 3.48, "Voronoi_volume_A3": 18.5, "from_the_nearest_Cu_site_A": 1.22, "Bader_charge_e": 1.71}, "emptiest_Cu_site_before_it_was_emptied": {"height_A": 2.56, "neighbours_A": {"Cu": [2.44, 2.44, 2.51, 2.52, 2.52, 2.53, 2.53, 2.54, 2.57, 2.57, 2.59, 2.65]}, "next_atom_beyond_those_A": 3.46, "Voronoi_volume_A3": 11.5}, "nearest_atom_to_that_site_now_A": 1.6, "Y_to_that_A": 1.6, "host_atoms_well_off_their_sites": 1, "over_the_lowest_form_eV": {"r²SCAN": 1.68}}], "lowest_form_over_the_lowest_state_of_Y_here_eV": {"r²SCAN": 0.0, "PBEsol": 0.0, "RPBE": 0.0}, "main_hops": [{"hop": 1, "between_forms": ["one that isn't listed", "A"], "atoms_that_move_A": [["Cu", 2.53]], "Cu_at_the_top": {"height_A": 0.0, "neighbours_A": {"Cu": [2.22, 2.22, 2.3, 2.31]}, "next_atom_beyond_those_A": 2.7, "Voronoi_volume_A3": 14.0, "Bader_charge_e": -0.17}, "top_over_the_lowest_form_eV": {"r²SCAN": 1.6}}, {"hop": 2, "between_forms": ["one that isn't listed", "one that isn't listed"], "atoms_that_move_A": [["Cu", 2.65], ["Y", 2.07], ["Cu", 1.92]], "Y_at_the_top": {"height_A": 0.61, "neighbours_A": {"Cu": [2.71, 2.8, 2.83, 2.84, 2.86, 2.88, 2.9, 2.96, 3.22, 3.25, 3.32, 3.38, 3.41, 3.41]}, "next_atom_beyond_those_A": 3.45, "Voronoi_volume_A3": 18.9, "Bader_charge_e": 1.73}, "top_over_the_lowest_form_eV": {"r²SCAN": 1.63}}, {"hop": 3, "between_forms": ["B", "C"], "atoms_that_move_A": [["Cu", 2.76], ["Cu", 2.48], ["Y", 2.39], ["Cu", 2.0]], "Y_at_the_top": {"height_A": 0.6, "neighbours_A": {"Cu": [2.72, 2.81, 2.81, 2.86, 2.87, 2.88, 2.9, 3.02, 3.22, 3.22, 3.22, 3.35, 3.39, 3.41, 3.42]}, "next_atom_beyond_those_A": 3.58, "Voronoi_volume_A3": 18.8, "Bader_charge_e": 1.73}, "top_over_its_two_ends_eV": {"r²SCAN": [0.9, 0.76]}, "top_over_the_lowest_form_eV": {"r²SCAN": 1.67}}, {"hop": 4, "between_forms": ["D", "F"], "atoms_that_move_A": [["Cu", 2.28], ["Cu", 1.91], ["Y", 1.53], ["Cu", 1.03], ["Cu", 0.89], ["Cu", 0.82]], "Y_at_the_top": {"height_A": 1.47, "neighbours_A": {"Cu": [2.66, 2.71, 2.73, 2.8, 2.8, 2.81, 2.85, 2.95, 2.97, 3.14, 3.19, 3.21, 3.28]}, "next_atom_beyond_those_A": 3.38, "Voronoi_volume_A3": 17.8, "Bader_charge_e": 1.7}, "top_over_its_two_ends_eV": {"r²SCAN": [0.94, 0.36]}, "top_over_the_lowest_form_eV": {"r²SCAN": 2.04}}, {"hop": 5, "between_forms": ["one that isn't listed", "one that isn't listed"], "atoms_that_move_A": [["Cu", 1.4], ["Y", 0.91], ["Cu", 0.88]], "Y_at_the_top": {"height_A": 2.2, "neighbours_A": {"Cu": [2.68, 2.71, 2.74, 2.75, 2.76, 2.78, 2.82, 2.91, 2.91, 2.92, 2.94, 3.07, 3.07, 3.16]}, "next_atom_beyond_those_A": 3.74, "Voronoi_volume_A3": 15.8, "Bader_charge_e": 1.63}, "top_over_the_lowest_form_eV": {"r²SCAN": 2.09}}, {"hop": 6, "between_forms": ["F", "E"], "atoms_that_move_A": [["Cu", 2.43], ["Cu", 1.9], ["Cu", 1.27]], "Cu_at_the_top": {"height_A": 0.3, "neighbours_A": {"Cu": [2.34, 2.36, 2.38, 2.54, 2.66, 2.75, 2.8], "Y": [2.79]}, "next_atom_beyond_those_A": 2.98, "Voronoi_volume_A3": 14.5, "Bader_charge_e": -0.09}, "top_over_its_two_ends_eV": {"r²SCAN": [0.51, 0.73]}, "top_over_the_lowest_form_eV": {"r²SCAN": 2.19}}], "lowest_route_along_[001]": {"hops_in_a_repeat": 11, "repeat_A": {"[001]": 3.58, "[1-20]": 0.0}, "highest_hop": 3, "migration_barrier_eV": {"r²SCAN": 1.67, "PBEsol": 1.79, "RPBE": 1.46}}, "lowest_route_along_[1-20]": {"hops_in_a_repeat": 12, "repeat_A": {"[001]": 1.79, "[1-20]": 4.0}, "highest_hop": 6, "migration_barrier_eV": {"r²SCAN": 2.19, "PBEsol": 2.26, "RPBE": 1.84}}}, {"defect": "Y as an interstitial, or on a site beside an interstitial Cu atom", "searched": {"PET-MAD": {"starts": 152, "forms": 97, "paths": 392}, "r²SCAN": {"forms": 36, "paths": 21, "further_tops_looked_at": 11}}, "forms": [{"form": "A", "Y": {"height_A": 0.0, "neighbours_A": {"Cu": [2.78, 2.8, 2.83, 2.95, 2.95, 2.99, 2.99, 3.08, 3.09, 3.21, 3.21, 3.23, 3.23, 3.23, 3.45, 3.45]}, "next_atom_beyond_those_A": 3.57, "Voronoi_volume_A3": 18.6, "from_the_nearest_Cu_site_A": 1.14, "Bader_charge_e": 1.74}, "Cu_atom_farthest_off_a_site": {"height_A": 0.0, "neighbours_A": {"Cu": [2.27, 2.27, 2.35, 2.35, 2.36, 2.36, 2.38, 2.5, 2.55, 2.92, 2.93]}, "next_atom_beyond_those_A": 3.5, "Voronoi_volume_A3": 10.5, "from_the_nearest_Cu_site_A": 1.99}, "Y_to_that_A": 5.37, "host_atoms_well_off_their_sites": 2, "over_the_lowest_form_eV": {"r²SCAN": 0.0}}, {"form": "B", "Y": {"height_A": 0.0, "neighbours_A": {"Cu": [2.73, 2.73, 2.77, 2.77, 2.78, 2.81, 2.81, 2.82, 2.82, 2.88, 2.88, 2.9, 2.9]}, "next_atom_beyond_those_A": 3.42, "Voronoi_volume_A3": 15.8, "from_the_nearest_Cu_site_A": 0.07, "Bader_charge_e": 1.66}, "Cu_atom_farthest_off_a_site": {"height_A": 0.0, "neighbours_A": {"Cu": [2.33, 2.33, 2.33, 2.33, 2.33, 2.37, 2.38, 2.61, 2.82, 2.83], "Y": [2.78]}, "next_atom_beyond_those_A": 3.72, "Voronoi_volume_A3": 10.8, "from_the_nearest_Cu_site_A": 1.92}, "Y_to_that_A": 2.78, "host_atoms_well_off_their_sites": 1, "over_the_lowest_form_eV": {"r²SCAN": 0.64}}, {"form": "C", "Y": {"height_A": 1.03, "neighbours_A": {"Cu": [2.74, 2.74, 2.79, 2.84, 2.86, 2.87, 2.9, 2.94, 3.0, 3.13, 3.14, 3.14, 3.19, 3.27, 3.3, 3.31, 3.44, 3.52]}, "next_atom_beyond_those_A": 3.91, "Voronoi_volume_A3": 17.2, "from_the_nearest_Cu_site_A": 0.83, "Bader_charge_e": 1.71}, "Cu_atom_farthest_off_a_site": {"height_A": 0.08, "neighbours_A": {"Cu": [2.3, 2.31, 2.32, 2.35, 2.35, 2.36, 2.4, 2.44, 2.64, 2.65, 2.94]}, "next_atom_beyond_those_A": 3.57, "Voronoi_volume_A3": 10.4, "from_the_nearest_Cu_site_A": 1.82}, "Y_to_that_A": 3.91, "host_atoms_well_off_their_sites": 4, "over_the_lowest_form_eV": {"r²SCAN": 0.77}}, {"form": "D", "Y": {"height_A": 0.13, "neighbours_A": {"Cu": [2.68, 2.73, 2.75, 2.8, 2.81, 2.83, 2.87, 2.89, 2.95, 3.05, 3.06, 3.07, 3.12, 3.12, 3.3, 3.43]}, "next_atom_beyond_those_A": 3.87, "Voronoi_volume_A3": 16.9, "from_the_nearest_Cu_site_A": 0.32, "Bader_charge_e": 1.69}, "Cu_atom_farthest_off_a_site": {"height_A": 0.0, "neighbours_A": {"Cu": [2.28, 2.29, 2.32, 2.34, 2.35, 2.36, 2.39, 2.52]}, "next_atom_beyond_those_A": 2.93, "Voronoi_volume_A3": 11.0, "from_the_nearest_Cu_site_A": 1.97}, "Y_to_that_A": 2.95, "host_atoms_well_off_their_sites": 2, "over_the_lowest_form_eV": {"r²SCAN": 1.23}}, {"form": "E", "Y": {"height_A": 0.24, "neighbours_A": {"Cu": [2.59, 2.67, 2.68, 2.73, 2.75, 2.86, 2.88, 2.92, 3.03, 3.06, 3.13, 3.17, 3.23, 3.25]}, "next_atom_beyond_those_A": 3.55, "Voronoi_volume_A3": 16.9, "from_the_nearest_Cu_site_A": 0.89, "Bader_charge_e": 1.68}, "Cu_atom_farthest_off_a_site": {"height_A": 0.13, "neighbours_A": {"Cu": [2.27, 2.31, 2.34, 2.37, 2.41, 2.42, 2.53, 2.59, 2.65], "Y": [2.75]}, "next_atom_beyond_those_A": 3.17, "Voronoi_volume_A3": 11.2, "from_the_nearest_Cu_site_A": 1.93}, "Y_to_that_A": 2.75, "host_atoms_well_off_their_sites": 2, "over_the_lowest_form_eV": {"r²SCAN": 1.45}}], "main_hops": [{"hop": 1, "between_forms": ["C", "E"], "atoms_that_move_A": [["Cu", 2.5], ["Cu", 1.95], ["Y", 1.42], ["Cu", 1.33]], "Y_at_the_top": {"height_A": 0.34, "neighbours_A": {"Cu": [2.58, 2.67, 2.71, 2.77, 2.84, 2.86, 2.94, 2.98, 3.05, 3.15, 3.16, 3.21, 3.25]}, "next_atom_beyond_those_A": 3.37, "Voronoi_volume_A3": 17.2, "Bader_charge_e": 1.69}, "top_over_its_two_ends_eV": {"r²SCAN": [0.84, 0.16]}, "top_over_the_lowest_form_eV": {"r²SCAN": 1.61}}, {"hop": 2, "between_forms": ["B", "D"], "atoms_that_move_A": [["Cu", 2.73], ["Cu", 2.21]], "Cu_at_the_top": {"height_A": 1.71, "neighbours_A": {"Cu": [2.24, 2.38, 2.41, 2.52, 2.59, 2.59, 2.6], "Y": [2.67]}, "next_atom_beyond_those_A": 3.02, "Voronoi_volume_A3": 13.3, "Bader_charge_e": -0.13}, "top_over_its_two_ends_eV": {"r²SCAN": [1.15, 0.55]}, "top_over_the_lowest_form_eV": {"r²SCAN": 1.79}}], "lowest_route_along_[001]": {"hops_in_a_repeat": 14, "repeat_A": {"[001]": 5.36, "[1-20]": 4.0}, "highest_hop": 2, "migration_barrier_eV": {"r²SCAN": 1.79, "PBEsol": 1.73, "RPBE": 1.43}}, "lowest_route_along_[1-20]": {"hops_in_a_repeat": 14, "repeat_A": {"[001]": 5.36, "[1-20]": 4.0}, "highest_hop": 2, "migration_barrier_eV": {"r²SCAN": 1.79, "PBEsol": 1.73, "RPBE": 1.43}}}], "result": {"in the perfect crystal": {"carried_in_r²SCAN_by": "Y in place of Cu, with one Cu vacancy", "activation_energy_eV": {"r²SCAN": 1.3, "PBEsol": 1.43, "RPBE": 1.13}}, "along [001]": {"carried_in_r²SCAN_by": "Y in place of Cu, with one Cu vacancy", "activation_energy_eV": {"r²SCAN": 1.67, "PBEsol": 1.79, "RPBE": 1.46}}, "along [1-20]": {"carried_in_r²SCAN_by": "Y in place of Cu, with one Cu vacancy", "activation_energy_eV": {"r²SCAN": 2.19, "PBEsol": 2.26, "RPBE": 1.84}}, "segregation_energy_eV_negative_if_bound": {"r²SCAN": -2.55, "PBEsol": -2.5, "RPBE": -2.13}, "easiest_top_over_the_lowest_state_in_the_perfect_crystal_eV": {"r²SCAN": -0.88, "PBEsol": -0.71, "RPBE": -0.67}, "easiest_direction_less_the_perfect_crystal_eV": {"r²SCAN": 0.37, "PBEsol": 0.36, "RPBE": 0.32}, "agreement": "The methods agree on the sign. In r²SCAN, PBEsol and RPBE the activation energy is higher along the boundary. They span 0.05 eV, or 14% of the largest.", "with_the_segregation_energy_counted": {"about": "That difference plus the segregation energy is the change in the activation energy of the flux of Y, while it's dilute and in equilibrium with the perfect crystal. A strongly bound one soon fills its sites, and then gains less.", "easiest_direction_less_the_perfect_crystal_eV": {"r²SCAN": -2.18, "PBEsol": -2.14, "RPBE": -1.8}, "agreement": "The methods agree on the sign. In r²SCAN, PBEsol and RPBE that flux has a lower activation energy along the boundary. They span 0.38 eV, or 17% of the largest."}, "log10_rates": {"about": "The common logarithm of (kT/h) exp(−E/kT), per second, with that activation energy as E. The prefactor is assumed, and entropies and correlation are left out, so it may be off by a few powers of ten.", "at_100_C": {"easiest direction": {"r²SCAN": -9.7, "PBEsol": -11.3, "RPBE": -6.8, "spread": 4.5}, "perfect crystal": {"r²SCAN": -4.7, "PBEsol": -6.4, "RPBE": -2.4, "spread": 4.0}}, "at_400_C": {"easiest direction": {"r²SCAN": 0.6, "PBEsol": -0.3, "RPBE": 2.2, "spread": 2.5}, "perfect crystal": {"r²SCAN": 3.4, "PBEsol": 2.4, "RPBE": 4.7, "spread": 2.3}}}}, "structures": {"of": "Y in place of Cu, with one Cu vacancy, at the boundary, relaxed in r²SCAN", "cell_A": [[10.727, 0.0, 0.0], [3.5757, 7.9954, 0.0], [0.0, 0.0, 24.6857]], "boundary_at_z_A": 12.34, "symbols": "Cu Cu Cu Cu Cu Cu Cu Cu Cu Cu Cu Cu Cu Cu Cu Cu Cu Cu Cu Cu Cu Cu Cu Cu Cu Cu Cu Cu Cu Cu Cu Cu Cu Cu Cu Cu Cu Cu Cu Cu Cu Cu Cu Cu Cu Cu Cu Cu Cu Cu Cu Cu Cu Cu Cu Cu Cu Cu Cu Cu Cu Cu Cu Cu Cu Cu Cu Cu Cu Cu Cu Cu Cu Cu Cu Cu Cu Cu Cu Cu Cu Cu Cu Cu Cu Cu Cu Cu Cu Cu Cu Cu Cu Cu Cu Cu Cu Cu Cu Cu Cu Cu Cu Cu Cu Cu Cu Cu Cu Cu Cu Cu Cu Cu Cu Cu Cu Cu Cu Cu Cu Cu Cu Cu Cu Cu Cu Cu Cu Cu Cu Cu Cu Cu Cu Cu Cu Cu Cu Cu Cu Cu Cu Cu Cu Cu Cu Cu Cu Cu Cu Cu Cu Cu Cu Cu Cu Cu Cu Cu Cu Cu Cu Cu Cu Cu Cu Cu Cu Cu Cu Cu Cu Cu Cu Cu Cu Cu Y", "lowest_form_A": [[-0.89, 3.9, 0.0], [0.89, 2.36, 1.13], [2.68, 0.77, 1.67], [2.68, 0.77, 23.01], [0.89, 2.36, 23.55], [2.68, 3.9, 0.0], [4.47, 2.36, 1.13], [6.26, 0.77, 1.67], [6.26, 0.77, 23.01], [4.47, 2.36, 23.55], [0.89, 7.9, 0.0], [2.68, 6.36, 1.13], [4.47, 4.77, 1.67], [4.47, 4.77, 23.01], [2.68, 6.36, 23.55], [6.26, 3.9, 0.0], [8.04, 2.36, 1.13], [9.83, 0.77, 1.67], [9.83, 0.77, 23.01], [8.04, 2.36, 23.55], [4.47, 7.9, 0.0], [6.26, 6.36, 1.13], [8.04, 4.77, 1.67], [8.04, 4.77, 23.01], [6.26, 6.36, 23.55], [8.04, 7.9, 0.0], [9.83, 6.36, 1.13], [11.62, 4.77, 1.67], [11.62, 4.77, 23.01], [9.83, 6.36, 23.55], [-0.89, 3.21, 2.57], [0.89, 1.57, 3.41], [0.89, 3.99, 4.17], [-0.89, 2.39, 4.99], [0.89, 0.79, 5.79], [0.89, 3.18, 6.6], [2.65, 1.59, 7.41], [0.89, -0.01, 8.22], [0.89, 2.39, 9.09], [2.6, 0.78, 9.87], [-0.9, 3.25, 10.67], [2.96, -0.22, 12.34], [0.93, -0.82, 13.92], [-0.91, 3.25, 14.01], [2.6, 0.78, 14.82], [0.89, 2.39, 15.59], [0.89, -0.01, 16.47], [2.65, 1.59, 17.27], [0.89, 3.18, 18.09], [0.89, 0.79, 18.89], [-0.89, 2.39, 19.7], [0.89, 3.99, 20.52], [0.89, 1.57, 21.28], [-0.89, 3.2, 22.12], [2.68, 3.2, 2.57], [4.47, 1.57, 3.41], [4.46, 3.98, 4.16], [2.67, 2.39, 4.98], [4.46, 0.79, 5.78], [4.46, 3.18, 6.57], [6.26, 1.58, 7.38], [4.45, 0.0, 8.15], [4.45, 2.39, 8.94], [6.25, 0.78, 9.77], [2.69, 3.25, 10.66], [4.44, 1.6, 11.21], [6.22, 0.06, 12.34], [4.44, 1.61, 13.48], [2.69, 3.25, 14.03], [6.25, 0.78, 14.92], [4.45, 2.39, 15.74], [4.45, 0.0, 16.53], [6.26, 1.58, 17.31], [4.46, 3.18, 18.12], [4.46, 0.79, 18.9], [2.67, 2.39, 19.7], [4.46, 3.98, 20.52], [4.46, 1.57, 21.28], [2.68, 3.2, 22.12], [0.89, 7.2, 2.56], [2.68, 5.56, 3.4], [2.68, 7.99, 4.16], [0.9, 6.39, 4.97], [2.68, 4.78, 5.79], [2.69, 7.19, 6.56], [4.47, 5.58, 7.37], [2.66, 3.99, 8.2], [2.7, 6.41, 8.94], [4.5, 4.76, 9.75], [0.85, 7.17, 10.59], [2.72, 5.61, 11.19], [4.48, 4.04, 12.34], [2.72, 5.61, 13.5], [0.84, 7.17, 14.1], [4.5, 4.76, 14.93], [2.7, 6.41, 15.74], [2.66, 3.99, 16.49], [4.47, 5.58, 17.32], [2.69, 7.19, 18.12], [2.68, 4.78, 18.9], [0.9, 6.39, 19.72], [2.68, 7.99, 20.53], [2.68, 5.56, 21.28], [0.89, 7.2, 22.12], [6.26, 3.2, 2.57], [8.05, 1.57, 3.41], [8.05, 3.99, 4.17], [6.26, 2.39, 4.98], [8.06, 0.79, 5.79], [8.06, 3.18, 6.57], [9.86, 1.58, 7.42], [8.07, -0.0, 8.18], [8.07, 2.39, 8.95], [9.91, 0.76, 9.89], [6.26, 3.16, 10.66], [8.07, 1.59, 11.21], [9.58, -0.19, 12.34], [8.07, 1.59, 13.48], [6.26, 3.17, 14.03], [9.91, 0.76, 14.79], [8.07, 2.39, 15.74], [8.06, -0.0, 16.5], [9.86, 1.58, 17.27], [8.06, 3.18, 18.12], [8.06, 0.79, 18.89], [6.26, 2.39, 19.71], [8.05, 3.98, 20.52], [8.05, 1.57, 21.28], [6.26, 3.2, 22.12], [4.47, 7.2, 2.56], [6.26, 5.56, 3.4], [6.25, 7.98, 4.16], [4.47, 6.38, 4.96], [6.25, 4.78, 5.78], [6.24, 7.19, 6.56], [8.04, 5.58, 7.36], [6.26, 3.97, 8.18], [6.24, 6.41, 8.93], [8.03, 4.76, 9.73], [4.51, 7.18, 10.76], [6.29, 5.55, 11.2], [8.05, 4.02, 12.34], [6.29, 5.55, 13.49], [8.03, 4.76, 14.96], [6.24, 6.41, 15.75], [6.26, 3.97, 16.51], [8.04, 5.58, 17.33], [6.24, 7.19, 18.13], [6.25, 4.78, 18.9], [4.47, 6.38, 19.72], [6.25, 7.98, 20.53], [6.26, 5.56, 21.28], [4.47, 7.2, 22.12], [8.05, 7.21, 2.56], [9.83, 5.57, 3.41], [9.84, 7.99, 4.16], [8.04, 6.39, 4.97], [9.84, 4.79, 5.79], [9.84, 7.2, 6.55], [11.63, 5.59, 7.38], [9.85, 3.98, 8.19], [9.83, 6.4, 8.9], [11.6, 4.78, 9.79], [8.04, 7.2, 10.53], [9.75, 5.66, 11.2], [11.59, 4.47, 12.34], [9.75, 5.66, 13.49], [8.04, 7.2, 14.15], [11.6, 4.78, 14.9], [9.82, 6.41, 15.79], [9.85, 3.98, 16.5], [11.63, 5.59, 17.31], [9.83, 7.2, 18.14], [9.84, 4.79, 18.9], [8.04, 6.39, 19.72], [9.84, 7.99, 20.53], [9.84, 5.57, 21.28], [8.04, 7.21, 22.12], [0.91, 1.68, 12.34]], "top_of_the_easiest_route_A": [[-0.89, 3.9, 0.0], [0.89, 2.36, 1.13], [2.68, 0.77, 1.67], [2.68, 0.77, 23.01], [0.89, 2.36, 23.55], [2.68, 3.9, 0.0], [4.47, 2.36, 1.13], [6.26, 0.77, 1.67], [6.26, 0.77, 23.01], [4.47, 2.36, 23.55], [0.89, 7.9, 0.0], [2.68, 6.36, 1.13], [4.47, 4.77, 1.67], [4.47, 4.77, 23.01], [2.68, 6.36, 23.55], [6.26, 3.9, 0.0], [8.04, 2.36, 1.13], [9.83, 0.77, 1.67], [9.83, 0.77, 23.01], [8.04, 2.36, 23.55], [4.47, 7.9, 0.0], [6.26, 6.36, 1.13], [8.04, 4.77, 1.67], [8.04, 4.77, 23.01], [6.26, 6.36, 23.55], [8.04, 7.9, 0.0], [9.83, 6.36, 1.13], [11.62, 4.77, 1.67], [11.62, 4.77, 23.01], [9.83, 6.36, 23.55], [-0.89, 3.21, 2.56], [0.9, 1.58, 3.4], [0.9, 3.99, 4.17], [-0.88, 2.4, 4.97], [0.9, 0.8, 5.78], [0.92, 3.19, 6.6], [2.68, 1.63, 7.37], [0.9, 0.02, 8.22], [0.88, 2.35, 9.1], [2.82, 0.89, 9.71], [-0.96, 3.24, 10.56], [2.85, 0.05, 12.36], [0.9, -0.74, 14.19], [-1.01, 5.46, 13.53], [2.65, 0.78, 14.89], [0.9, 2.3, 15.73], [0.9, -0.06, 16.56], [2.69, 1.53, 17.34], [0.9, 3.13, 18.13], [0.89, 0.74, 18.93], [-0.89, 2.36, 19.73], [0.89, 3.96, 20.54], [0.89, 1.55, 21.3], [-0.89, 3.2, 22.13], [2.68, 3.21, 2.56], [4.46, 1.57, 3.39], [4.46, 3.99, 4.15], [2.68, 2.4, 4.96], [4.46, 0.8, 5.75], [4.45, 3.21, 6.56], [6.25, 1.61, 7.32], [4.49, 0.02, 8.11], [4.53, 2.47, 8.94], [6.28, 0.81, 9.74], [2.52, 3.11, 10.9], [4.53, 1.68, 11.23], [6.23, 0.01, 12.36], [4.5, 1.56, 13.5], [2.72, 3.16, 14.0], [6.26, 0.7, 14.96], [4.48, 2.35, 15.77], [4.46, -0.05, 16.54], [6.25, 1.54, 17.35], [4.46, 3.14, 18.14], [4.47, 0.74, 18.93], [2.68, 2.35, 19.73], [4.47, 3.96, 20.54], [4.47, 1.55, 21.29], [2.68, 3.2, 22.13], [0.9, 7.21, 2.56], [2.68, 5.57, 3.4], [2.69, 8.0, 4.15], [0.91, 6.4, 4.96], [2.69, 4.79, 5.81], [2.7, 7.21, 6.55], [4.46, 5.6, 7.41], [2.68, 4.0, 8.3], [2.67, 6.45, 8.9], [4.58, 4.81, 9.85], [0.78, 7.14, 10.6], [2.67, 5.55, 11.06], [4.54, 3.94, 12.36], [2.78, 5.56, 13.47], [0.82, 7.04, 14.08], [4.51, 4.72, 14.95], [2.68, 6.3, 15.78], [2.67, 3.9, 16.49], [4.47, 5.53, 17.33], [2.67, 7.13, 18.14], [2.67, 4.74, 18.9], [0.89, 6.35, 19.73], [2.68, 7.96, 20.54], [2.68, 5.54, 21.29], [0.9, 7.19, 22.13], [6.26, 3.21, 2.56], [8.05, 1.58, 3.4], [8.05, 4.0, 4.14], [6.25, 2.4, 4.95], [8.05, 0.81, 5.76], [8.04, 3.2, 6.53], [9.84, 1.59, 7.36], [8.0, -0.01, 8.12], [8.01, 2.41, 8.89], [9.67, 0.8, 9.71], [6.34, 3.21, 10.62], [8.05, 1.59, 11.26], [9.59, -0.23, 12.32], [8.06, 1.49, 13.54], [6.3, 3.12, 14.07], [9.78, 0.64, 15.01], [8.05, 2.33, 15.78], [8.01, -0.09, 16.56], [9.83, 1.53, 17.34], [8.06, 3.14, 18.14], [8.04, 0.75, 18.93], [6.26, 2.36, 19.73], [8.05, 3.96, 20.54], [8.05, 1.55, 21.29], [6.26, 3.2, 22.13], [4.47, 7.21, 2.56], [6.25, 5.57, 3.4], [6.25, 7.99, 4.15], [4.46, 6.39, 4.97], [6.24, 4.8, 5.76], [6.24, 7.2, 6.56], [8.04, 5.61, 7.3], [6.25, 4.03, 8.13], [6.26, 6.46, 8.97], [8.07, 4.77, 9.59], [4.47, 8.35, 10.82], [6.61, 5.55, 11.23], [6.31, 5.55, 13.52], [4.59, 6.4, 12.01], [8.03, 4.67, 14.99], [6.27, 6.38, 15.79], [6.26, 3.92, 16.54], [8.05, 5.53, 17.34], [6.26, 7.14, 18.16], [6.26, 4.74, 18.92], [4.46, 6.35, 19.73], [6.26, 7.96, 20.55], [6.26, 5.54, 21.29], [4.47, 7.19, 22.13], [8.04, 7.21, 2.55], [9.84, 5.58, 3.4], [9.84, 8.0, 4.14], [8.03, 6.4, 4.94], [9.85, 4.79, 5.76], [9.83, 7.2, 6.51], [11.63, 5.59, 7.36], [9.85, 3.97, 8.11], [9.81, 6.41, 8.89], [11.54, 4.76, 9.75], [8.08, 7.31, 10.54], [9.62, 5.62, 11.22], [11.59, 4.71, 12.27], [8.11, 3.87, 12.43], [8.05, 7.16, 14.11], [11.62, 4.65, 14.86], [9.82, 6.31, 15.78], [9.85, 3.9, 16.49], [11.62, 5.51, 17.31], [9.82, 7.14, 18.16], [9.84, 4.74, 18.91], [8.04, 6.35, 19.74], [9.84, 7.96, 20.55], [9.84, 5.54, 21.29], [8.05, 7.19, 22.13], [0.22, 2.15, 12.94]]}, "notes_on_the_results": {"doubts": ["For Y in place of Cu, with one Cu vacancy, at the boundary: in this narrow cell it can travel through its periodic image, by a closed row of displaced atoms or by leaving a part of itself behind, which is no lone defect's route. Such forms, and the hops whose proposed paths do so, were set aside. ", "For Y in place of Cu, with one Cu vacancy, at the boundary: its highest hop along [001] moves 4 atoms at once, by 9.6 Å in all, in a cell only 8.8 Å wide, so its barrier may depend on that width."]}, "run_times": ["search for forms and paths on the learned potential PET-MAD, 36 runs (107 to 181 atoms): 2 to 2,842 s each on 8 vCPUs (AMD EPYC, AMD EPYC 9755, Intel Xeon).", "search for forms and paths on the learned potential PET-MAD, 5 runs (179 to 181 atoms): 50 to 4,894 s each on 16 vCPUs (AMD EPYC, AMD EPYC 9755, Intel Xeon).", "force constants on the learned potential PET-MAD, from which DFT's optimiser starts, 41 runs (179 to 181 atoms): 53 to 578 s each on 8 vCPUs (AMD EPYC, AMD EPYC 9755, Intel Xeon).", "r²SCAN relaxations of forms, paths and saddles in the DFT code, 49 runs (179 to 181 atoms): 10 to 163 s each on one H100.", "r²SCAN single point, with a search for lower electronic states, in the DFT code, 24 runs (107 to 181 atoms): 34 to 75 s each on one H100.", "PBEsol stresses of the perfect crystal, for its lattice, in the DFT code (1 atoms): 4 s on 16 vCPUs (AMD EPYC).", "PBEsol single point, with a search for lower electronic states, in the DFT code, 7 runs (179 to 181 atoms): 30 to 36 s each on one H100.", "RPBE stresses of the perfect crystal, for its lattice, in the DFT code (1 atoms): 5 s on 16 vCPUs (AMD EPYC).", "RPBE single point, with a search for lower electronic states, in the DFT code, 7 runs (179 to 181 atoms): 31 to 44 s each on one H100.", "r²SCAN single point, with a search for lower electronic states, in the DFT code, 2 runs (108 to 180 atoms): 371 to 819 s each on 16 vCPUs (AMD EPYC).", "PBEsol single point, with a search for lower electronic states, in the DFT code (180 atoms): 609 s on 16 vCPUs (AMD EPYC).", "RPBE single point, with a search for lower electronic states, in the DFT code (180 atoms): 500 s on 16 vCPUs (AMD EPYC).", "r²SCAN relaxations of forms, paths and saddles in the DFT code, 4 runs (107 to 108 atoms): 170 to 461 s each on 8 vCPUs (AMD EPYC 9755).", "PBEsol single point, with a search for lower electronic states, in the DFT code, 4 runs (107 to 108 atoms): 311 to 637 s each on 8 vCPUs (AMD EPYC, AMD EPYC 9755).", "RPBE single point, with a search for lower electronic states, in the DFT code, 4 runs (107 to 108 atoms): 339 to 642 s each on 8 vCPUs (AMD EPYC, AMD EPYC 9755)."]}